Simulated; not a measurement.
{"formula": "MgSnO3", "space_group": "R-3", "property": "point defect", "of": {"defect": "Al on Mg's site"}, "method": {"name": "HSE06 supercell at one k-point, with the atoms held where r²SCAN left them after a search in PBEsol, and corrected for its size", "program": "VASP 6.6.1, with our DFT code for the band gap and the permittivities, and pydefect 0.10.1 for the correction", "known_error": "Twenty donors' levels were 0.13 eV from measured ones on average, but the eight deeper than 0.1 eV were 0.3 off and the worst 1.2."}, "notes": ["Charges from +1 to −1 were calculated, in a supercell of 80 atoms whose images lie 10.5 Å apart. There, at one mean-value k-point, away from Γ, VASP relaxed ten defect structures with PBEsol, and then, with r²SCAN, the best at each charge that the defect held. A relaxation stops, often at its first step in the second functional, once it is predicted to gain under 4 meV more in the first or 8 meV in the second, and that gain is counted. One that runs out of steps may have up to 50 meV left. The size correction (after Kumagai and Oba) uses a static permittivity of 9.7 to 10.4 by axis.", "Only the nearest neighbours are listed, so longer bonds may be left out.", "The remaining notes are on the crystal's structure and ground state.", "The gap in r²SCAN is typically 20 to 30% too narrow, by our tests."], "caution": "Some of these results are doubtful; see the notes after them.", "values": {"host_band_gap_eV": 4.51, "stable_charges": [1, 0], "further_charges_may_be_stable": true, "transition_levels": [{"charges": "+1/0", "above_valence_band_eV": 4.47, "below_conduction_band_eV": 0.04, "kind": "shallow donor"}]}, "structure": {"cell": {"a": 5.265, "c": 14.102}, "sites": [["Mg", "6c", 0, 0, 0.1435], ["Sn", "6c", 0, 0, 0.3523], ["O", "18f", 0.0056, 0.3031, 0.2512]], "relaxed_in": "r²SCAN", "starting_structure": "a calculated one from the Materials Project"}, "ground_state": {"method": "r²SCAN", "program": "our DFT code", "energy_above_hull_meV_per_atom": 9, "magnetic_order": "none"}, "notes_on_the_results": {"notes": ["VASP then ran HSE06 on two of the defect's structures and on the perfect cell, with the atoms held. Those are the states that were stable in r²SCAN or might become so, and the hybrid hasn't tested any other charge. The valence-band top is the perfect cell's highest level, moved by r²SCAN's step from its k-point to the true top, and the gap of 4.5 eV is HSE06's by our DFT code. These values leave out spin–orbit coupling, which hardly changes the ground state's gap.", "As the Fermi level rises through the gap, the defect's charge goes from +1 to 0. (+1/0) is shallow: no deeper state of its electron was found, and a hydrogen-like model with a calculated band mass of 0.32 free-electron masses binds it by roughly 0.044 eV. No negative state was found to be stable in the gap.", "Counting from the valence-band top, the study from r²SCAN's energies, in the same gap, has (+1/0) shallow, about 0.044 eV from the conduction-band bottom by a hydrogen-like model.", "At a charge of +1, it has 6 O at 1.93 to 2.05 Å, where Mg had 6 O at 2.06 to 2.19 Å.", "In HSE06 some of the charge is in a band at a charge of 0, so that state is left out.", "At a charge of −1 the extra electrons spread widely from each of the search's usual starting structures that settled in PBEsol, whose conduction band lies too low. So four distorted starting structures were relaxed again at a k-point where that band lies 0.68 eV higher. None gave a settled structure with those electrons localised in the gap. A DX centre isn't ruled out.", "These further numbers aren't settled. A state at a charge of 0 isn't counted, since some of the charge is in a band. If it is counted, then by HSE06's own states, at +1 and 0, (+1/0) lies 0.44 eV inside the conduction band. The energy of so spread an electron depends on the cell. At its one k-point, the perfect crystal's lowest empty level lies 0.85 eV above the conduction-band bottom, and the electron gains up to 0.14 eV by exchange with itself.", "A shallow level's depth isn't the hybrid's own, since the model takes its mass and permittivity from the study in r²SCAN. HSE06 often makes so wide a gap too narrow, by a few tenths of an eV or, in the widest, by over 2 eV, so levels may lie further from one edge or both than is given, and one just inside the true gap may be missed."]}, "run_times": {"this_property": ["Our DFT code, r²SCAN single point (10 atoms, 98 k-points): 7 s on 4 vCPUs (Intel Xeon Platinum 8259CL).", "Our DFT code, HSE06 single point with band energies (10 atoms, 4×4×4 k-mesh, bands at 2 k-points): 11 s on 16 vCPUs (AMD EPYC).", "Our DFT code, r²SCAN single point with band energies (10 atoms, 196 k-points, bands at 4 k-points): 7 s on 4 vCPUs (Intel Xeon Platinum 8488C).", "Our DFT code, r²SCAN DFPT Γ-point phonons, permittivity and Born charges with their ground state (10 atoms, 98 k-points, further k-points of its own for the field's response): 9 s on 16 vCPUs (AMD EPYC).", "pydefect, finite-size charge corrections, 16 runs: 2 to 3 s each on 4 vCPUs (AMD EPYC), summing to 41 s.", "Its runs, timed or not, include those on the perfect crystal, and the semilocal search for the defect's structures."]}}